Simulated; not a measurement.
{"formula": "BaSc2P2", "space_group": "P-3m1", "property": "Bader charges", "method": {"name": "r²SCAN+rVV10, with Bader's analysis of the density", "program": "our DFT code", "known_error": "In our tests on over 100 crystals, our DFT code's and VASP's mean charges of an element differed by 0.01 e in the median, and by about 0.3 e at most, in perchlorates, where our DFT code's match a calculation with all the electrons."}, "notes": ["A Bader charge is not an oxidation state: in a salt it's usually smaller, and in an alloy it also counts how the atoms share the space.", "Our own script averages the atoms' charges, and gives any maximum of the density on a bond between two like atoms of a non-metal or metalloid to those atoms.", "Electrons between the atoms, as in an electride, count as an atom's unless the density has a maximum there."], "caution": "The crystal's structure or ground state is in some doubt; see the notes after the results.", "values": {"mean_charges_e": {"Ba": 1.2, "Sc": 1.5, "P": -2.11}, "mean_basin_volumes_Å3": {"Ba": 28.8, "Sc": 13.4, "P": 36.5}}, "structure": {"cell": {"a": 4.348, "c": 7.862}, "sites": [["Ba", "1a", 0, 0, 0], ["Sc", "2d", "1/3", "2/3", 0.3752], ["P", "2d", "1/3", "2/3", 0.721]], "relaxed_in": "r²SCAN+rVV10", "starting_structure": "a calculated one from the Open Quantum Materials Database"}, "ground_state": {"method": "r²SCAN+rVV10", "program": "our DFT code", "energy_above_hull_meV_per_atom": 97, "magnetic_order": "antiferromagnetic"}, "notes_on_the_results": {"notes": ["The remaining notes are on the crystal's structure and ground state.", "DFT often gives a metal weak moments that the real one lacks, so this one's may not be real.", "In its magnetic order, a distortion strains the crystal by up to 1.5% and shifts atoms by up to 0.06 Å, which is averaged out in the structure that is given."]}, "run_times": {"this_property": ["Our DFT code, r²SCAN+rVV10 single point with Bader charges (10 atoms, 486 k-points, spin-polarised): 86 s on 16 vCPUs (Intel Xeon)."]}}